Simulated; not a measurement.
{"title": "HF breaking the Si–Si back bond of (*Si)₃SiF, with NH₃ as the proton's relay, on Si(111), with one H on each top Si atom", "sort": "cleavage of a back bond", "process": "chemical etching, by neutral molecules or atoms in a vacuum, with no ions, light or solvent", "equation": "(*Si)₃SiF + HF(g) + NH₃(g) → (*Si)₂SiF₂ + *SiH + NH₃(g)", "notation": "A star marks an atom that is bound to the rest of the solid, a dot a dangling bond, and (g) one molecule or atom in the gas.", "surface": "Si(111), with one H on each top Si atom. On the reacting Si atom, F took the place of H.", "molecules": ["HF, hydrogen fluoride", "NH₃, ammonia"], "series": [{"series": "A molecule breaks one of a surface atom's bonds (the etchant: HF; the surface: Si(111), with one H on each top Si atom; the site: 1; the bond: to *Si (a back bond); the atom's end groups: F; the atom's bonds to the solid: 3)", "what_changes": "the proton's relay", "here": "NH₃"}, {"series": "A molecule breaks one of a surface atom's bonds (the etchant: HF; the proton's relay: NH₃; the atom's end groups: F; the atom's bonds to the solid: 3; the kind of bond: one to the solid)", "what_changes": "the surface and its site, and where an atom has unlike bonds the one that breaks", "here": "Si(111), with one H on each top Si atom; site 1; (*Si)₃SiF; bond to *Si (a back bond)"}, {"series": "A molecule breaks one of a surface atom's bonds (the etchant: HF; the proton's relay: NH₃; the surface: Si(111), with one H on each top Si atom; the site: 1; the atom's end groups at first: F; the kind of bond: one to the solid; the earlier steps' gas: HF)", "what_changes": "the number of earlier steps on that atom", "here": "0, (*Si)₃SiF, bond to *Si (a back bond)"}], "method": {"slab": "The slab was cut from the bulk crystal, with 3 bilayers and an H-capped back. The lowest bilayer and its H are held. For this record DFT relaxed all but the 27 held atoms of the slab's 72 (Si₅₄H₁₇F), in a periodic cell of 11.53 by 11.53 Å at 120° (1.15 nm²) that is 27.5 Å high.", "dft": "Plane-wave PAW DFT, with a cutoff of 570 eV (around which the plane waves fade out), a 2×2 mesh of k-points shifted from Γ by 0.5 and 0.5 of a step, Gaussian smearing of 0.01 eV and a dipole correction. Each gas is one molecule in a box, at the same cutoff. Structures were converged on r²SCAN+rVV10's own forces, to 0.03 eV/Å unless a doubt says otherwise, by our optimiser, in which a learned potential only chooses the next point. Each energy is then a single point with a search for lower electronic states, magnetic ones included. The values in HSE06-D3(BJ), rev-vdW-DF2, RPBE and ωB97M-V are such single points on r²SCAN+rVV10's structures, and not those methods' own minima or saddles. RPBE has no dispersion term, so can put a state that dispersion binds, as it does a large adsorbed molecule, far too high.", "search": "Paths were searched with the potential PET-MAD (PET-MAD-S 1.6, learned from r²SCAN without spin), with D3(BJ) added. From 3 choices of reacting atoms it relaxed 154 poses with the bonds half made, tried to climb from 4 of them to saddles, and drove the bonds from 16 other starts, and found 16 paths, repeats included. 6 of the lowest paths were then tried in DFT. The record gives one that runs downhill from the gas if there is one, and otherwise the lowest, preferring those without side reactions. Each saddle has a negative curvature in DFT, and was followed down on both sides. A lower path, or another reaction altogether, may exist. Any barrier between the gas and the path's start wasn't searched for in DFT. Beside those counts, a second search from 23 new starts, with another learned potential, offered DFT two further paths. The lowest product was also sought by a second search, from new starts.", "clusters": "A value “on a cluster” is the slab's in ωB97M-V, plus the named method's less ωB97M-V's on H19F2NSi7, which is cut from each structure around the reacting atoms, with H on its 13 cut bonds. A gas is its own cluster. Those runs are the DFT code's, all-electron and scalar-relativistic, with the functionals in x2c-TZVPPall with added diffuse functions, and with no counterpoise correction. CCSD(T) is on restricted Hartree–Fock orbitals, with a frozen core and frozen natural orbitals, in x2c-TZVPPall, and MP2 adds the step to x2c-QZVPPall with diffuse functions, without extrapolating. Whatever the cluster leaves out, such as most of a molecule's binding by dispersion, stays the hybrid's. As a test of the cut, the change from r²SCAN+rVV10 to ωB97M-V in the reaction energy differs by 0.01 eV between cluster and slab, or 1% of that value.", "zero_point_terms": "They are harmonic, from the vibrations of 16 atoms at and around the reacting bonds, with all the others held.", "warnings": "The optimiser's points go through the program's interface for dynamics, which can warn of a trajectory's energy whenever the search jumps to an unrelated structure. A real change of electronic state at a given structure shows against its single point, and is then listed as a doubt."}, "known_errors": ["Where 17 saddles from the same search were set against experiments, mostly for small molecules on silicon and metals, r²SCAN+rVV10's energy from the gas was off by 0.38 eV on average (70% of their mean size), and too low in 16. Against seven measured activation energies of eliminations from silanes, halodisilanes and germanes in the gas, r²SCAN+rVV10 with zero-point terms was off by 0.18 eV on average (8%), and missed our mark on the changes between like reactions (0.28 eV off, or about 100% of their mean size). On those molecules ωB97M-V (7%) and CCSD(T) (5%) met our marks. The highest step of one atom's removal didn't predict the measured activation energies of eight whole etches of Si and SiO₂, and missed our mark. Three of those, all by halogens or their atoms, had a stage for which no path to a stable product was found, and the other five were off by 0.8 eV on average (about 80%).", "In a random 44 steps with a whole barrier, a harder search from another seed moved that by a mean 0.04 eV (3%), and lowered no highest saddle by over 0.05 eV, but in two it found only a barrier 0.3 or 0.5 eV (5 or 48%) higher. Of eight with a partial or stray path, it lowered one by 1.05 eV (75% of those barriers' mean). Of 11 with no barrier, it gave a saddle in one. ", "Energies are electronic ones, extrapolated to no smearing, with no zero-point, thermal or entropy terms and no spin–orbit coupling. They hold for this slab and coverage, and the slab's size wasn't varied for this case."], "doubts": ["Some of these results are doubtful; see the notes after them."], "reacting_bonds": {"mechanism_searched": "The reacting Si atom gains F, and the Si atom from which it parts gains H. The proton goes by way of NH₃, which takes it and gives up one of its own.", "site_and_mechanism": "by a relay", "bonds_to_form": ["Si46–F73", "N75–H74", "Si37–H76"], "bonds_to_break": ["F73–H74", "N75–H76", "Si46–Si37"]}, "outcome": "One saddle was found on the path.", "values": [{"quantity": "barrier, for a later part of the step", "definition": "The energy of the saddle less that of the adsorbed complex. The path itself starts 0.25 eV above the latter, and no barrier between those two was calculated.", "eV": {"r²SCAN+rVV10": 1.42, "CCSD(T) on a cluster": 1.81, "HSE06-D3(BJ)": 1.7, "rev-vdW-DF2": 1.49, "RPBE": 2.04, "ωB97M-V": 1.68}, "agreement": "The slab's 4 methods with dispersion span 0.28 eV, or 20% of r²SCAN+rVV10's value.", "zero_point_term_to_add_eV": {"r²SCAN+rVV10": -0.09}}, {"quantity": "saddle's energy from the gas, for a later part of the step", "definition": "The energy of the saddle less that of the reactants apart. It's negative where the saddle lies below the gas's level.", "eV": {"r²SCAN+rVV10": 0.46, "CCSD(T) on a cluster": 0.97, "HSE06-D3(BJ)": 0.78, "rev-vdW-DF2": 0.57, "RPBE": 1.53, "ωB97M-V": 0.8}, "agreement": "The slab's 4 methods with dispersion agree on the sign, and span 0.34 eV, or 74% of r²SCAN+rVV10's value. RPBE, without dispersion, has the same sign as r²SCAN+rVV10.", "zero_point_term_to_add_eV": {"r²SCAN+rVV10": 0.07}}, {"quantity": "reverse barrier, for a part of the step", "definition": "The energy of the saddle less that of the path's end.", "eV": {"r²SCAN+rVV10": 1.4, "CCSD(T) on a cluster": 1.65, "HSE06-D3(BJ)": 1.45, "rev-vdW-DF2": 1.3, "RPBE": 1.28, "ωB97M-V": 1.64}, "agreement": "The slab's 4 methods with dispersion span 0.34 eV, or 24% of r²SCAN+rVV10's value.", "zero_point_term_to_add_eV": {"r²SCAN+rVV10": -0.1}}, {"quantity": "adsorption energy", "definition": "The energy of the adsorbed complex less that of the reactants apart. It's negative where the gas binds, before it reacts. Only places near the reacting sites were searched.", "eV": {"r²SCAN+rVV10": -0.96, "CCSD(T) on a cluster": -0.84, "HSE06-D3(BJ)": -0.92, "rev-vdW-DF2": -0.92, "RPBE": -0.5, "ωB97M-V": -0.88}, "agreement": "The slab's 4 methods with dispersion agree on the sign, and span 0.08 eV, or 8% of r²SCAN+rVV10's value. RPBE, without dispersion, has the same sign as r²SCAN+rVV10.", "zero_point_term_to_add_eV": {"r²SCAN+rVV10": 0.16}}, {"quantity": "reaction energy", "definition": "The energy of the products apart less that of the reactants apart. It's negative where the step releases energy. The surface after was relaxed from this path's end, and may not be in its lowest form.", "eV": {"r²SCAN+rVV10": -0.65, "CCSD(T) on a cluster": -0.55, "HSE06-D3(BJ)": -0.42, "rev-vdW-DF2": -0.51, "RPBE": -0.04, "ωB97M-V": -0.66}, "agreement": "The slab's 4 methods with dispersion agree on the sign, and span 0.24 eV, or 37% of r²SCAN+rVV10's value. RPBE, without dispersion, has the same sign as r²SCAN+rVV10.", "zero_point_term_to_add_eV": {"r²SCAN+rVV10": 0.03}}, {"quantity": "reaction energy before anything leaves", "definition": "The energy of the path's end less that of the reactants apart.", "eV": {"r²SCAN+rVV10": -0.94, "CCSD(T) on a cluster": -0.68, "HSE06-D3(BJ)": -0.66, "rev-vdW-DF2": -0.72, "RPBE": 0.26, "ωB97M-V": -0.84}, "agreement": "The slab's 4 methods with dispersion agree on the sign, and span 0.28 eV, or 30% of r²SCAN+rVV10's value. RPBE, without dispersion, has the opposite sign to r²SCAN+rVV10.", "zero_point_term_to_add_eV": {"r²SCAN+rVV10": 0.17}}, {"quantity": "desorption energy of what leaves", "definition": "The energy of the products apart less that of the path's end. It includes the surface's relaxation afterwards, and no barrier to it was searched for.", "eV": {"r²SCAN+rVV10": 0.29, "CCSD(T) on a cluster": 0.13, "HSE06-D3(BJ)": 0.24, "rev-vdW-DF2": 0.22, "RPBE": -0.3, "ωB97M-V": 0.18}, "agreement": "The slab's 4 methods with dispersion agree on the sign, and span 0.11 eV, or 38% of r²SCAN+rVV10's value. RPBE, without dispersion, has the opposite sign to r²SCAN+rVV10.", "zero_point_term_to_add_eV": {"r²SCAN+rVV10": -0.13}}], "notes": ["A separate search over sites and conformers found no product of this equation alone that lies more than 0.05 eV below this path's.", "No rate is given, since the barrier or the vibrations that were calculated don't support one."], "states": {"about": "All of these are r²SCAN+rVV10's, unless a key names another method. An atom's number is its place in the cell, and a bonded neighbour is any atom within about 1.3 times the sum of the covalent radii, which at a saddle can be a mere contact. Energies count from the surface before the step, with any arriving gas far away. An imaginary wavenumber is from DFT's curvature along a direction that the optimiser's model gave, so its size is a lower limit. Stiff vibrations are the harmonic ones above 1300 cm⁻¹, of the atoms around the reacting bonds alone. Bader's charges are left out where their basins were doubtful, and on a slab with covalent bonds between like atoms, where their signs can mislead. Löwdin's are on another scale, and are too positive by the electrons that their orbitals miss, as their mean shows. A slab's gap and edges are those of the whole thin slab at its k-points, surface states and underside included, so they aren't the material's own. Those points omit Γ, so they can overstate even the slab's gap, and serve only to compare states. Where a molecule has no bound empty level, its LUMO is a state of its box. The dipole is the whole cell's, and is positive where its positive end is on top.", "in_order": [{"state": "the surface before the step", "is": "a minimum", "lengths_Å": {"Si46–Si37": 2.35}, "stiff_vibrations_per_cm": [2150, 2153], "bonded_neighbours_Å": {"Si37": "Si46 2.35, Si50 2.35, Si49 2.35, Si31 2.35", "Si46": "F72 1.62, Si37 2.35, Si45 2.35, Si43 2.35"}, "loewdin_charges_e": {"Si37": -0.02, "Si46": 0.7, "mean of all atoms": 0.04}, "gap_eV": {"r²SCAN+rVV10": 1.41, "HSE06-D3(BJ)": 1.84}, "band_edges_from_the_vacuum_eV": {"r²SCAN+rVV10": {"highest_filled": -5.24, "lowest_empty": -3.83}, "HSE06-D3(BJ)": {"highest_filled": -5.48, "lowest_empty": -3.65}}, "dipole_e_Å": -0.13}, {"state": "the first arriving gas", "is": "a molecule of HF", "lengths_Å": {"F73–H74": 0.92}, "stiff_vibrations_per_cm": [4095], "bonded_neighbours_Å": {"F73": "H74 0.92", "H74": "F73 0.92"}, "loewdin_charges_e": {"F73": -0.46, "H74": 0.53, "mean of all atoms": 0.04}, "homo_lumo_gap_eV": {"r²SCAN+rVV10": 9.73, "HSE06-D3(BJ)": 10.74}}, {"state": "the second arriving gas", "is": "a molecule of NH₃", "lengths_Å": {"N75–H76": 1.01}, "stiff_vibrations_per_cm": [1670, 1671, 3475, 3592, 3594], "bonded_neighbours_Å": {"N75": "H78 1.01, H76 1.01, H77 1.01", "H76": "N75 1.01"}, "loewdin_charges_e": {"N75": -0.82, "H76": 0.33, "mean of all atoms": 0.04}, "homo_lumo_gap_eV": {"r²SCAN+rVV10": 6.23, "HSE06-D3(BJ)": 6.76}}, {"state": "the adsorbed complex", "is": "a minimum off the path, the lowest that was found with the gas whole, which may lie at another site", "energy_eV": -0.96, "lengths_Å": {"N75–H74": 1.56, "F73–H74": 0.99, "N75–H76": 1.02, "H76–F72": 2.03, "F73–H68": 2.51}, "stiff_vibrations_per_cm": [1663, 1675, 2142, 2173, 2726, 3462, 3567, 3593], "bonded_neighbours_Å": {"H68": "Si51 1.49", "F72": "Si46 1.64", "F73": "H74 0.99", "H74": "F73 0.99", "N75": "H78 1.01, H77 1.01, H76 1.02", "H76": "N75 1.02"}, "loewdin_charges_e": {"H68": -0.02, "F72": -0.49, "F73": -0.53, "H74": 0.43, "N75": -0.72, "H76": 0.34, "mean of all atoms": 0.04}, "gap_eV": {"r²SCAN+rVV10": 1.41, "HSE06-D3(BJ)": 1.83}, "dipole_e_Å": 0.24}, {"state": "the path's start", "is": "a minimum", "energy_eV": -0.7, "lengths_Å": {"Si46–F73": 1.68, "N75–H74": 1.09, "Si37–H76": 5.2, "F73–H74": 2.31, "N75–H76": 1.02, "Si46–Si37": 2.43}}, {"state": "the saddle", "is": "a saddle", "energy_eV": 0.46, "lengths_Å": {"Si46–F73": 1.67, "N75–H74": 1.02, "Si37–H76": 1.83, "F73–H74": 2.64, "N75–H76": 1.5, "Si46–Si37": 2.7}, "angles_deg": {"H74–F73–Si46": 72, "Si37–Si46–F73": 80, "F73–H74–N75": 81, "H76–N75–H74": 112, "N75–H76–Si37": 155, "Si46–Si37–H76": 46}, "imaginary_wavenumber_per_cm": 1140, "stiff_vibrations_per_cm": [1604, 1634, 2121, 2147, 3443, 3568, 3605], "bonded_neighbours_Å": {"Si37": "H76 1.83, Si50 2.35, Si49 2.35, Si31 2.40, Si46 2.70", "Si46": "F72 1.66, F73 1.67, Si45 2.32, Si43 2.46, Si37 2.70", "F73": "Si46 1.67", "H74": "N75 1.02", "N75": "H77 1.01, H78 1.01, H74 1.02", "H76": "Si37 1.83"}, "loewdin_charges_e": {"Si37": -0.01, "Si46": 1.02, "F73": -0.52, "H74": 0.36, "N75": -0.64, "H76": 0.15, "mean of all atoms": 0.04}, "gap_eV": {"r²SCAN+rVV10": 1.4, "HSE06-D3(BJ)": 1.82}, "dipole_e_Å": 0.27}, {"state": "the path's end", "is": "a minimum", "energy_eV": -0.94, "lengths_Å": {"Si46–F73": 1.65, "N75–H74": 1.02, "Si37–H76": 1.51, "F73–H74": 3.34, "N75–H76": 2.83, "Si46–Si37": 3.27}, "stiff_vibrations_per_cm": [1625, 1643, 2032, 2087, 2162, 3404, 3502, 3546], "bonded_neighbours_Å": {"Si37": "H76 1.51, Si50 2.32, Si31 2.33, Si49 2.33", "Si46": "F72 1.63, F73 1.65, H76 1.88, N75 2.04, Si45 2.42, Si43 2.46", "F73": "Si46 1.65", "H74": "N75 1.02", "N75": "H78 1.02, H74 1.02, H77 1.02, Si46 2.04", "H76": "Si37 1.51, Si46 1.88"}, "loewdin_charges_e": {"Si37": 0.17, "Si46": 1.21, "F73": -0.52, "H74": 0.34, "N75": -0.64, "H76": -0.11, "mean of all atoms": 0.04}, "gap_eV": {"r²SCAN+rVV10": 1.45, "HSE06-D3(BJ)": 1.87}, "dipole_e_Å": 0.27, "other_bonds_since_the_reactants": "Si46–N75 and Si46–H76 formed"}, {"state": "the surface after the step", "is": "a minimum", "lengths_Å": {"Si46–F73": 1.61, "Si37–H76": 1.5, "Si46–Si37": 3.3}, "stiff_vibrations_per_cm": [2082, 2164, 2167], "bonded_neighbours_Å": {"Si37": "H76 1.50, Si31 2.31, Si49 2.33, Si50 2.33", "Si46": "F73 1.61, F72 1.62, Si45 2.36, Si43 2.36", "F73": "Si46 1.61", "H76": "Si37 1.50"}, "loewdin_charges_e": {"Si37": 0.19, "Si46": 1.19, "F73": -0.48, "H76": -0.11, "mean of all atoms": 0.04}, "gap_eV": {"r²SCAN+rVV10": 1.48, "HSE06-D3(BJ)": 1.9}, "band_edges_from_the_vacuum_eV": {"r²SCAN+rVV10": {"highest_filled": -5.38, "lowest_empty": -3.9}, "HSE06-D3(BJ)": {"highest_filled": -5.63, "lowest_empty": -3.73}}, "dipole_e_Å": -0.2}, {"state": "the leaving gas", "is": "a molecule of NH₃", "lengths_Å": {"N75–H74": 1.01}, "stiff_vibrations_per_cm": [1669, 1669, 3474, 3591, 3592], "bonded_neighbours_Å": {"H74": "N75 1.01", "N75": "H74 1.01, H78 1.01, H77 1.01"}, "loewdin_charges_e": {"H74": 0.33, "N75": -0.82, "mean of all atoms": 0.04}, "homo_lumo_gap_eV": {"r²SCAN+rVV10": 6.23, "HSE06-D3(BJ)": 6.76}}]}, "structures": {"about": "Positions in Å of the reacting groups and the atoms that hold them, with the vacuum along +z. The minima and saddles are r²SCAN+rVV10's. The slab is periodic in its plane, so two bonded atoms may be printed a cell apart.", "the path's start": "Si31 5.76 5.54 11.41; Si37 5.66 5.48 13.75; Si43 1.93 5.54 13.78; Si45 3.85 2.23 13.82; Si46 3.74 4.40 14.79; Si49 7.63 4.45 14.50; Si50 5.76 7.70 14.50; F72 2.56 3.63 16.01; F73 4.35 5.06 16.20; H74 2.19 4.66 16.93; N75 2.02 5.54 17.54; H76 2.84 5.69 18.12; H77 1.92 6.35 16.90; H78 1.18 5.45 18.10", "the saddle": "Si31 5.71 5.55 11.49; Si37 5.74 5.60 13.88; Si43 2.01 5.47 13.81; Si45 3.88 2.14 13.71; Si46 3.73 4.12 14.92; Si49 7.68 4.46 14.56; Si50 5.87 7.88 14.46; F72 2.63 3.94 16.15; F73 4.94 3.75 16.02; H74 3.46 5.68 17.05; N75 4.22 6.24 16.69; H76 4.59 5.83 15.29; H77 4.00 7.22 16.75; H78 5.07 6.03 17.21", "the path's end": "Si31 5.80 5.57 11.34; Si37 5.90 5.64 13.66; Si43 1.94 5.48 13.89; Si45 3.78 2.24 13.84; Si46 3.48 4.16 15.29; Si49 7.69 4.42 14.53; Si50 5.77 7.81 14.47; F72 2.43 3.51 16.35; F73 4.91 3.81 16.05; H74 2.69 6.22 16.70; N75 3.58 5.74 16.57; H76 4.56 5.04 14.02; H77 4.27 6.45 16.32; H78 3.87 5.34 17.46"}, "notes_on_the_results": {"doubts": ["At the path's start F73–H74 parted already. No saddle was located for that, and one may lie higher."]}, "run_times": ["r²SCAN+rVV10 relaxation, with the learned potential PET-MAD choosing the steps, 8 runs (72 to 78 atoms): 26 to 172 s each on 16 vCPUs (AMD EPYC, Intel Xeon).", "r²SCAN+rVV10 single point, with a search for lower electronic states, 11 runs (72 to 78 atoms): 39 to 183 s each on 16 vCPUs (AMD EPYC, Intel Xeon).", "search for the step's paths with the learned potential PET-MAD and D3(BJ) (78 atoms): 1,082 s on 16 vCPUs (AMD EPYC).", "starts for a second search with the learned potential PET-MAD and D3(BJ) (78 atoms): 124 s on 8 vCPUs (AMD EPYC).", "searches for saddles and their ends with a learned potential, and not DFT (78 atoms): 26 s on one shared H100.", "single points on a second search's paths with the learned potential PET-MAD and D3(BJ) (78 atoms): 159 s on 4 vCPUs (AMD EPYC).", "r²SCAN+rVV10 relaxation of a molecule in the DFT code, with the learned potential PET-MAD choosing the steps, 4 runs (2 to 4 atoms): 11 to 27 s each on 8 vCPUs (AMD EPYC, Intel Xeon).", "r²SCAN+rVV10 single point of a molecule in the DFT code, with a search for lower electronic states, 4 runs (2 to 4 atoms): 16 to 21 s each on 8 vCPUs (AMD EPYC).", "r²SCAN+rVV10 search for saddles and their ends in the DFT code, with the learned potential PET-MAD choosing the steps, 2 runs (78 atoms): 198 to 920 s each on 16 vCPUs (AMD EPYC).", "search for the lowest product with the learned potential PET-MAD and D3(BJ), 2 runs (74 to 78 atoms): 104 to 169 s each on 16 vCPUs (AMD EPYC, Intel Xeon).", "first guesses at the step's saddles with the learned potential PET-MAD and D3(BJ) (74 atoms): 120 s on 16 vCPUs (Intel Xeon).", "relaxations with a learned potential, and not DFT (74 atoms): 40 s on one shared H100.", "checks of the proposed structures with the learned potential PET-MAD and D3(BJ) (74 atoms): 18 s on 8 vCPUs (AMD EPYC).", "rev-vdW-DF2 single point of a molecule in the DFT code, with a search for lower electronic states, 3 runs (2 to 4 atoms): 9 to 15 s each on 8 vCPUs (AMD EPYC).", "RPBE single point of a molecule in the DFT code, with a search for lower electronic states, 3 runs (2 to 4 atoms): 6 to 8 s each on 8 vCPUs (AMD EPYC).", "HSE06-D3(BJ) single point of a molecule in the DFT code, with a search for lower electronic states, 3 runs (2 to 4 atoms): 10 to 13 s each on 8 vCPUs (AMD EPYC).", "ωB97M-V single point of a molecule in the DFT code, with a search for lower electronic states, 3 runs (2 to 4 atoms): 30 to 43 s each on 8 vCPUs (AMD EPYC).", "rev-vdW-DF2 single point, with a search for lower electronic states (72 atoms): 32 s on 16 vCPUs (AMD EPYC).", "RPBE single point, with a search for lower electronic states (72 atoms): 26 s on 16 vCPUs (AMD EPYC).", "HSE06-D3(BJ) single point, with a search for lower electronic states (72 atoms): 16 s on one H100.", "ωB97M-V single point, with a search for lower electronic states (72 atoms): 52 s on one H200.", "rev-vdW-DF2 single points on 4 structures in the DFT code, with a search for lower electronic states (78 atoms): 302 s on 16 vCPUs (Intel Xeon).", "RPBE single points on 4 structures in the DFT code, with a search for lower electronic states (78 atoms): 203 s on 16 vCPUs (Intel Xeon).", "HSE06-D3(BJ) single points on 4 structures in the DFT code, with a search for lower electronic states (78 atoms): 52 s on one H200.", "ωB97M-V single points on 4 structures in the DFT code, with a search for lower electronic states (78 atoms): 156 s on one H200.", "r²SCAN+rVV10 force constants by finite differences in the DFT code, 5 runs (72 to 78 atoms): 561 to 1,326 s each on 16 vCPUs (AMD EPYC, Intel Xeon).", "r²SCAN+rVV10 force constants by finite differences in the DFT code, 3 runs (2 to 4 atoms): 25 to 72 s each on 8 vCPUs (AMD EPYC).", "single points of a molecule or a capped cluster in HSE06-D3(BJ), ωB97M-V, r²SCAN+rVV10, in a triple-zeta basis, in the DFT code, 8 runs (2 to 29 atoms): 3 to 60 s each on 8 vCPUs (AMD EPYC, Intel Xeon).", "CCSD(T) of a molecule or a capped cluster in a triple-zeta basis, with MP2 in a quadruple-zeta one, in the DFT code (23 atoms): 121 s on 16 vCPUs (AMD EPYC).", "CCSD(T) of a molecule or a capped cluster in a triple-zeta basis, with MP2 in a quadruple-zeta one, in the DFT code, 3 runs (2 to 4 atoms): 4 s each on 8 vCPUs (AMD EPYC).", "CCSD(T) of a molecule or a capped cluster in a triple-zeta basis, with MP2 in a quadruple-zeta one, in the DFT code, 4 runs (25 to 29 atoms): 70 to 175 s each on 32 vCPUs (AMD EPYC)."]}